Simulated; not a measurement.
{"formula": "La3AsS6", "space_group": "Cmc2_1", "property": "effective masses", "method": {"name": "r²SCAN+rVV10 without spin–orbit coupling or phonons, as the bare bands' conductivity masses, averaged over each edge's carriers at 300 K", "program": "The DFT code and BoltzTraP2 26.3.1", "known_error": "In our tests against HSE06 with spin–orbit coupling, r²SCAN's mean masses were 8% off for the electrons of 12 semiconductors and 13% off for the holes of nine, which were mostly too light."}, "notes": ["A carrier's mass is the harmonic mean over directions.", "The distance to the next band is the least at one k-point, among the states within 0.1 eV of the edge.", "Coordinates of k are in the reciprocal axes of the conventional cell.", "The remaining notes are on the crystal's structure and ground state.", "The gap in r²SCAN+rVV10 is typically 20 to 30% too narrow, by our tests."], "values": {"electron_mass_mₑ": 2.0, "electron_masses_by_direction_mₑ": {"along a": 1.3, "along b": 2.6, "along c": 2.9}, "electron_density_of_states_mass_mₑ": 3.0, "effective_density_of_conduction_states_at_300_K_per_cm3": 1.3e+20, "conduction_bottom_at": "near k = (0, 1, 0.25)", "distance_to_the_next_conduction_band_eV": 0.0, "hole_mass_mₑ": 1.4, "hole_masses_by_direction_mₑ": {"along c": 0.72, "along a": 2.5, "along b": 3.2}, "hole_density_of_states_mass_mₑ": 2.5, "effective_density_of_valence_states_at_300_K_per_cm3": 9.7e+19, "valence_top_at": "near k = (0, 0, 0.28)", "distance_to_the_next_valence_band_eV": 0.19}, "structure": {"cell": {"a": 11.015, "b": 13.647, "c": 7.196}, "sites": [["La", "4a", 0, 0.103, 0], ["La", "8b", 0.1879, 0.3976, 0.0655], ["As", "4a", 0, 0.3217, 0.6349], ["S", "4a", 0, 0.2792, 0.2089], ["S", "4a", 0, 0.4722, 0.7977], ["S", "8b", 0.1586, 0.2445, 0.7728], ["S", "8b", 0.1621, 0.0202, 0.2825]], "relaxed_in": "r²SCAN+rVV10", "starting_structure": "a calculated one from the Alexandria database"}, "ground_state": {"method": "r²SCAN+rVV10", "program": "dft", "energy_above_hull_meV_per_atom": 69, "magnetic_order": "none"}, "run_times": {"this_property": ["r²SCAN+rVV10 single point with band energies, 6 runs (20 atoms, 16 k-points): from 15 s (bands at 24 k-points) to 2.0 min (bands at 320 k-points) on 16 vCPUs (AMD EPYC), summing to 7.6 min.", "r²SCAN+rVV10 single point with band energies (20 atoms, 16 k-points, bands at 2 k-points): 17 s on 4 vCPUs (AMD EPYC).", "BoltzTraP2, band interpolation and Boltzmann transport (20 atoms, 8 bands, 505 irreducible k-points): 8 s on 4 vCPUs (AMD EPYC).", "Together these used 2.1 vCPU-hours."]}}